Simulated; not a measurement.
{"formula": "ThRu4P12", "space_group": "Im-3", "property": "lattice thermal conductivity", "of": {"temperature_K": 600}, "method": {"name": "the phonons' Boltzmann equation with three-phonon, four-phonon and isotope scattering, and wave-like tunnelling between branches, on forces from r²SCAN", "program": "The DFT code, phono3py 4.13 and FourPhonon 1.3, with our own scripts for the force constants", "known_error": "In our test of r²SCAN near 300 K on 44 crystals that are bonded in three dimensions, it lay typically 13% above single crystals' measured values and 50% above polycrystals', and one in ten was off by a factor of 2."}, "notes": ["The crystal is taken as perfectly ordered, and any mixing of its elements on one kind of site, as in a solid solution, would usually lower the conductivity, and greatly if their masses differ widely.", "The conductivity is a mean over directions, for the perfect lattice as it is at 0 K, whether or not that survives to this temperature.", "The force constants were fitted to the forces in 52 randomly displaced supercells, without the long-range forces of Born charges, for which the crystal's gap in r²SCAN is too narrow.", "The strongest bonds set the cubic forces' share, which says little of a loosely held atom.", "The carriers' medians are weighted by the heat that each mode carries, and that of the free path needn't be the product of the other two. These medians follow whichever modes still carry the heat, so more scattering can raise them.", "Branches are counted from the lowest at each wavevector.", "The phonons' mesh has 343 wavevectors, and a listed mode's share of the heat is that of all its equivalent wavevectors together. The modes nearest Γ also stand for the longer waves that the mesh misses, so their shares, and those of the lowest frequencies, depend on the mesh.", "Tunnelling between branches is in the conductivity, and is left out of the shares of the heat and of the medians.", "Wavevectors q are in the reciprocal axes of the conventional cell.", "The vibrations are calculated without spin–orbit coupling, which can shift them with such heavy atoms."], "caution": "The crystal's structure or ground state is in some doubt; see the notes after the results.", "values": {"conductivity_W_per_m_K": 5.5, "isotopically_pure_conductivity_W_per_m_K": 5.7, "conductivity_in_100_nm_grains_W_per_m_K": 4.6, "frequency_below_which_heat_is_carried_in_100_nm_grains_cm-1": {"50%": 147, "90%": 267}, "percent_of_heat_by_the_lowest_three_branches_in_100_nm_grains": 16, "lattice_thermal_diffusivity_mm2_per_s": 2.2, "isochoric_heat_capacity_MJ_per_m3_K": 2.56, "heat_carriers": {"median_free_path_nm": 14, "median_speed_km_per_s": 3.5, "median_lifetime_ps": 5.0, "percent_of_heat_capacity_that_carries_half_the_heat": 2.9}, "frequency_below_which_heat_is_carried_cm-1": {"50%": 131, "90%": 250}, "percent_of_heat_by_frequency_cm-1": {"0 to 50": 12, "50 to 100": 18, "100 to 150": 28, "150 to 200": 24, "200 to 250": 8, "250 to 300": 5, "300 to 350": 1, "over 350": 5}, "percent_of_heat_by_branch": {"1": 7, "2": 9, "3": 6, "4": 13, "5": 12, "6": 13, "7 to 51": 40}, "modes_that_carry_the_most_heat": [{"branch": 2, "at": "q = (1/7, 1/7, 0)", "equivalent_wavevectors": 12, "frequency_cm-1": 36, "speed_km_per_s": 3.9, "lifetime_ps": 19, "percent_of_heat": 5.7}, {"branch": 3, "at": "q = (1/7, 1/7, 0)", "equivalent_wavevectors": 12, "frequency_cm-1": 53, "speed_km_per_s": 4.1, "lifetime_ps": 16, "percent_of_heat": 5.2}, {"branch": 1, "at": "q = (1/7, 1/7, 0)", "equivalent_wavevectors": 12, "frequency_cm-1": 35, "speed_km_per_s": 3.7, "lifetime_ps": 17, "percent_of_heat": 4.3}, {"branch": 6, "at": "q = (2/7, 1/7, 1/7)", "equivalent_wavevectors": 24, "frequency_cm-1": 120, "speed_km_per_s": 6.4, "lifetime_ps": 2.6, "percent_of_heat": 3.1}, {"branch": 5, "at": "q = (3/7, 1/7, 2/7)", "equivalent_wavevectors": 24, "frequency_cm-1": 111, "speed_km_per_s": 3.9, "lifetime_ps": 6.2, "percent_of_heat": 2.3}, {"branch": 4, "at": "q = (3/7, 2/7, 1/7)", "equivalent_wavevectors": 24, "frequency_cm-1": 110, "speed_km_per_s": 3.8, "lifetime_ps": 6.4, "percent_of_heat": 2.2}, {"branch": 5, "at": "q = (3/7, 2/7, 1/7)", "equivalent_wavevectors": 24, "frequency_cm-1": 111, "speed_km_per_s": 3.9, "lifetime_ps": 5.9, "percent_of_heat": 2.2}, {"branch": 4, "at": "q = (3/7, 1/7, 2/7)", "equivalent_wavevectors": 24, "frequency_cm-1": 111, "speed_km_per_s": 3.8, "lifetime_ps": 6.0, "percent_of_heat": 2.1}], "heat_capacity_weighted_anharmonic_linewidth_percent_of_frequency": 0.87, "cubic_forces_at_classical_thermal_displacements_percent_of_harmonic": 17, "four_phonon_percent_of_heat_carrying_phonons_scattering": 9, "tunnelling_percent_of_conductivity": 6}, "structure": {"cell": {"a": 8.074}, "sites": [["Th", "2a", 0, 0, 0], ["Ru", "8c", 0.25, 0.25, 0.25], ["P", "24g", 0, 0.144, 0.3557]], "relaxed_in": "r²SCAN", "starting_structure": "a calculated one from the Materials Project"}, "ground_state": {"method": "r²SCAN", "program": "dft", "energy_above_hull_meV_per_atom": 0, "magnetic_order": "none"}, "notes_on_the_results": {"notes": ["The conductivity would be 16% higher without four-phonon scattering, and unchanged in the relaxation-time approximation.", "Our own correction for the longest sound waves, which phono3py's mesh samples poorly, gives 8% of the conductivity.", "The grains' walls are taken to scatter every phonon. The conductivity in grains includes 0.32 W/(m K) of tunnelling, which was calculated again with the walls' scattering added to the modes' widths.", "Tunnelling isn't calculated again for the mean values without four-phonon scattering and with one isotope of each element, but is held at 0.32 W/(m K).", "By the fitted force constants, the lowest optical mode at Γ is 69 cm⁻¹, with 75% of its kinetic energy on Th, 15% on Ru and 11% on P; and the lowest mode of the waves that double the cell, at N, is 58 cm⁻¹, moving the atoms mostly across the wavevector, with 96% of its kinetic energy on Th. A mode can be low because its atoms are heavy, so these shares needn't show which atom is held most loosely.", "A separate calculation of its harmonic spectrum, by frozen waves, found no imaginary mode at its own wavevectors.", "The remaining notes are on the crystal's structure and ground state.", "In r²SCAN, a gap as narrow as this crystal's is often half the real one, or less."]}, "run_times": {"this_property": ["Drawing of randomly displaced supercells: 2 s on 4 vCPUs (AMD EPYC).", "r²SCAN single point, 56 runs: from 15 s (51 atoms, 18 k-points) to 1.7 min (85 atoms, 50 k-points) on 16 vCPUs (AMD EPYC), summing to 37 min.", "phono3py and FourPhonon, phonon Boltzmann transport with three-phonon scattering and randomly sampled four-phonon processes, after a fit of force constants to given forces (17 atoms, 343 three-phonon q-points): 85 s on 16 vCPUs (AMD EPYC).", "Together these used 10 vCPU-hours."]}}